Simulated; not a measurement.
{"formula": "ScHf3Fe4", "space_group": "R-3m", "property": "relaxed structure and formation energy", "method": {"name": "r²SCAN", "program": "our DFT code", "known_error": "On alloys and other crystals with few anions or none in our tests, it missed measured formation enthalpies by 0.05 eV per atom and volumes by 1.5% on average. Its competing phases and elements may have used any of our builds. Put on one zero, their energies agreed within 0.13 meV per atom in nine of ten, but about one magnetic run in fifty ended in another state."}, "notes": ["A learned potential took the relaxation's first steps, and DFT finished it. No distortion of lower symmetry was looked for, except any that an order of spins or orbitals brings, so the crystal may be unstable against one.", "The values with spin–orbit coupling rest on a further run, with no atom moved. All the others leave it out. In our tests on six compounds, our DFT code and VASP differed by 0.01 eV per atom on average in the coupling's effect on the formation energy.", "The hull is built from a list of measured and predicted phases of these elements, in the same method. Most of those were relaxed by a learned potential and then loosely by DFT, which in a few left the potential's cell as it was.", "In our tests the cohesive energies of 22 transition metals missed by 0.4 eV per atom on average, and a compound carries its elements' errors in proportion.", "The states at the Fermi level are averaged over about 0.1 eV.", "A label such as Hf1 counts that element's sites, in the structure's order.", "The formation energy is relative to hcp Sc (ferromagnetic in r²SCAN, unlike the real metal; the moments lower that metal by about 40 meV per Sc atom), hcp Hf and ferromagnetic bcc Fe.", "Our list of phases has no other structure of this formula, so none was compared.", "r²SCAN puts the magnetic metals Cr, Fe and Co too low in energy beside many of their compounds, so one that has been made can seem unstable, most of all where that element is among its competing phases. In our tests, the formation energies of CoSb, Co₂P, Zr₂Co, HfCo₂, FeGe, FeSi and Cr₃Si lay about 0.1 to 0.2 eV per atom above measured ones, but those of Pt's alloys with Cr or Fe (CrPt₃, FePt, FePt₃ and Fe₃Pt) lay about as far below."], "structure": {"cell": {"a": 4.402, "c": 21.557}, "sites": [["Sc", "3a", 0, 0, 0], ["Hf", "3b", 0, 0, 0.5], ["Hf", "6c", 0, 0, 0.2513], ["Fe", "6c", 0, 0, 0.1263], ["Fe", "6c", 0, 0, 0.3763]], "relaxed_in": "r²SCAN", "before_relaxation": {"source": "a calculated one from the Alexandria database", "space_group": "R-3m", "cell": {"a": 4.416, "c": 21.657}, "sites": [["Sc", "3a", 0, 0, 0], ["Hf", "3b", 0, 0, 0.5], ["Hf", "6c", 0, 0, 0.2512], ["Fe", "6c", 0, 0, 0.1263], ["Fe", "6c", 0, 0, 0.3763]]}}, "values": {"formation_energy_eV_per_atom": -0.073, "energy_above_hull_meV_per_atom": 120, "cohesive_energy_eV_per_atom": 5.29, "band_gap_eV": 0.0, "states_at_fermi_level_per_eV_per_atom": 0.25, "unenhanced_sommerfeld_coefficient_mJ_per_K2_per_mol_of_atoms": 0.58, "density_g_per_cm3": 11.07, "volume_Å3_per_atom": 15.08, "magnetic_order": "none", "formation_energy_with_spin_orbit_eV_per_atom": -0.084, "band_gap_with_spin_orbit_eV": 0.0, "states_at_fermi_level_with_spin_orbit_per_eV_per_atom": 0.25, "dimensions_of_bonding": 3, "is_polar": false, "nearest_neighbours_Å": {"Hf–Fe": 2.67, "Sc–Fe": 2.71}, "neighbours": {"Sc": "8 Fe (6 at 2.71 and 2 at 2.72 Å) and 6 Hf at 3.10 Å", "Hf1": "8 Fe (2 at 2.67 and 6 at 2.69 Å) and 6 Hf at 3.13 Å", "Hf2": "8 Fe at 2.68 to 2.71 Å, 3 Sc at 3.10 Å and 3 Hf at 3.13 Å", "Fe1": "7 Hf (4 at 2.69 and 3 at 2.71 Å), 1 Sc at 2.72 Å and 6 Fe (3 at 3.08 and 3 at 3.11 Å)", "Fe2": "5 Hf (1 at 2.67, 3 at 2.68 and 1 at 2.70 Å), 3 Sc at 2.71 Å and 6 Fe (3 at 3.11 and 3 at 3.15 Å)"}, "lowest_mixture_of_other_formulas": [{"formula": "HfFe2", "space_group": "Fd-3m", "share_of_atoms": 0.75, "formation_energy_eV_per_atom": -0.256, "structure_is_from": "the Materials Project"}, {"formula": "ScHf5", "space_group": "P-62m", "share_of_atoms": 0.15, "formation_energy_eV_per_atom": -0.006, "structure_is_from": "the Materials Project"}, {"formula": "Sc", "share_of_atoms": 0.1}], "energy_above_that_mixture_meV_per_atom": 120}, "notes_on_the_results": {"notes": ["No lower state came from starting with parallel or opposed spins."]}, "run_times": {"relaxation_and_ground_state": ["The learned potential PET-OMat, first guess at the structure, which DFT may not use (8 atoms): 9 s on 4 vCPUs (AMD EPYC).", "Our DFT code, r²SCAN single point, 11 runs (8 atoms): from 12 s (108 k-points, spin-polarised) to 49 s (392 k-points, spin-polarised, light settings) on 4 vCPUs, summing to 5.4 min.", "Our DFT code, r²SCAN single point, 6 runs (16 atoms, 196 k-points, spin-polarised, light settings): 14 to 37 s each on 16 vCPUs (AMD EPYC), summing to 2.0 min.", "Our DFT code, r²SCAN relaxation (8 atoms, 338 k-points, 4 steps): 18 s on 4 vCPUs (Intel Xeon).", "Our DFT code, r²SCAN relaxation, 2 runs (8 atoms, 256 k-points, spin-polarised, 8 steps): 24 to 28 s each on 16 vCPUs (AMD EPYC).", "Our DFT code, r²SCAN single point (8 atoms, 392 k-points, spin-polarised, light settings): 51 s on 4 vCPUs (AMD EPYC).", "Our DFT code, r²SCAN single point with band energies (8 atoms, 392 k-points, bands at 180 k-points): 25 s on 4 vCPUs (AMD EPYC).", "Our DFT code, r²SCAN single point with density of states (8 atoms, 196 k-points, 1,568-point k-mesh for the density of states): 24 s on 4 vCPUs (AMD EPYC).", "Our DFT code, r²SCAN+SOC single point with density of states (8 atoms, 196 k-points, 1,568-point k-mesh for the density of states): 20 s on 16 vCPUs (AMD EPYC).", "Together these used 81 vCPU-minutes."]}}